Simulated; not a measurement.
{"formula": "TaSbO5", "space_group": "C2/c", "property": "random alloy", "of": {"alloy": "(Ta1-xSbx)2O5", "x": 0.5}, "method": {"name": "r²SCAN on a special quasirandom cell of 112 atoms, at 0 K and without the entropy of mixing; the gap is HSE06's without spin–orbit coupling, self-consistent on one k-point, plus what a dense mesh adds in the end members, and with degenerate band edges averaged", "program": "The DFT code, and icet 4.0 for the arrangement", "known_error": "In our tests on 25 oxides of early transition metals to which it gave 2 to 4 eV, HSE06 missed the measured gap, mostly an edge of absorption, by 0.4 eV on average, and was usually too wide."}, "notes": ["The distances are means over each shared site's 6 nearest atoms.", "The formation energy is relative to bcc Ta, rhombohedral Sb and O₂ molecules."], "caution": "Some of these results are doubtful; see the notes after them.", "structure": {"cell": {"a": 12.821, "b": 4.824, "c": 5.479, "beta": 103.76}, "sites": [[{"Ta": 0.5, "Sb": 0.5}, "8f", 0.1389, 0.2527, 0.2766], ["O", "4e", 0, 0.0936, 0.25], ["O", "8f", 0.107, 0.4317, 0.9633], ["O", "8f", 0.2035, 0.0753, 0.6244]], "relaxed_in": "r²SCAN", "starting_structure": "one between the relaxed Ta2O5 and Sb2O5, both begun in the structure of Ta2O5, which is a calculated one from the Open Quantum Materials Database"}, "values": {"band_gap_eV": 3.71, "band_gap_with_spin_orbit_eV": 3.71, "gap_type": null, "bowing_at_this_x_eV": null, "end_members_gaps_in_this_structure_eV": {"Ta2O5": 4.73, "Sb2O5": 2.33}, "mixing_energy_meV_per_atom": -11.9, "interaction_parameter_eV_per_shared_site": -0.166, "formation_energy_eV_per_atom": -2.265, "density_g_per_cm3": 7.72, "volume_Å3_per_atom": 11.75, "volume_above_vegards_law_percent": 0.0, "mean_nearest_neighbour_distances_Å": {"Ta–O": 2.0, "Sb–O": 1.99}}, "ground_state": {"method": "r²SCAN", "program": "dft", "energy_above_hull_meV_per_atom": 6}, "notes_on_the_results": {"notes": ["The gap lies 0.2 eV above the line between the end members', and may be too wide by about as much, since so small a cell lacks the larger clusters that would narrow it.", "The conduction bottom has only 43% of its weight at Γ, unlike an end member's, so the gap counts as neither direct nor indirect. It may be narrower in a larger cell.", "The bowing has no value, since a band edge is unlike the end members'. Taken as they stand, the gaps would give −0.04 eV.", "That figure is of the gap at Γ, which is 5.03 eV in Ta2O5 and 2.36 in Sb2O5.", "Among measured and predicted phases the hull is of TaSbO5 (Cc), and lies 18 meV per atom below the end members in this structure, from which the mixing energy is taken.", "The structure is the supercell's average, in Ta2O5's symmetry, and the atoms lie up to 0.12 Å from its sites. A learned potential took the relaxation's first steps, and DFT finished it.", "The crystal lies 6 meV per atom above another structure of this formula, one from our own calculations in space group Cc. That structure has a formation energy of −2.270 eV per atom and 11.8 Å³ per atom, and is listed with 14 atoms in its primitive cell. On its own mesh of k-points, that structure's gap is 3.1 eV in r²SCAN."]}, "run_times": {"this_property": ["r²SCAN single point, 3 runs (14 atoms): from 3 s (48 k-points) to 30 s (240 k-points) on 4 vCPUs (Intel Xeon), summing to 59 s.", "r²SCAN relaxation (14 atoms, 60 k-points, 6 steps): 5 s on 16 vCPUs (Intel Xeon).", "r²SCAN single point with band energies, 2 runs (14 atoms, 60 k-points): 5 s (bands at 39 k-points) and 8 s (bands at 134 k-points) on 16 vCPUs (Intel Xeon).", "r²SCAN single point with band energies (14 atoms, 60 k-points, bands at 17 k-points): 3 s on one H100 GPU.", "r²SCAN+SOC single point with band energies (14 atoms, 48 k-points, bands at 12 k-points): 3 s on one H100 GPU.", "The learned potential PET-MAD, first guess at the structure, which DFT may not use (14 atoms): 14 s on 4 vCPUs (Intel Xeon).", "r²SCAN single point, 5 runs (14 atoms): from 9 s (64 k-points) to 18 s (240 k-points) on 4 vCPUs (AMD EPYC), summing to 62 s.", "r²SCAN relaxation, 2 runs: 7 s (14 atoms, 60 k-points, 6 steps) and 2.3 min (112 atoms, 2×2×2 k-mesh, 7 steps) on 16 vCPUs (AMD EPYC).", "r²SCAN relaxation, 2 runs (14 atoms, 48 k-points): 8 s (2 steps) and 20 s (7 steps) on 4 vCPUs (AMD EPYC).", "r²SCAN single point with band energies, 2 runs: 7 s (14 atoms, 60 k-points, bands at 135 k-points) and 34 s (112 atoms, 1 k-point, bands at 9 k-points) on 16 vCPUs (AMD EPYC).", "r²SCAN single point with band energies, 3 runs (14 atoms): from 5 s (8 k-points, bands at 7 k-points) to 7 s (60 k-points, bands at 15 k-points) on 4 vCPUs (AMD EPYC), summing to 18 s.", "The learned potential PET-MAD, relaxations of the shaken end members, with the choice of their supercell (112 atoms): 55 s on 4 vCPUs (AMD EPYC).", "HSE06 single point with band energies, 4 runs (14 atoms, bands at 7 k-points): from 15 s (36 k-points) to 23 s (8 k-points) on 16 vCPUs, summing to 83 s.", "icet and the learned potential PET-MAD, search for a special quasirandom structure, and its relaxation to start DFT from (112 atoms): 81 s on 4 vCPUs (AMD EPYC).", "r²SCAN+SOC single point with band energies, 2 runs (14 atoms, 8 k-points, bands at 7 k-points): 12 to 13 s each on 4 vCPUs (AMD EPYC).", "r²SCAN+SOC single point with band energies (112 atoms, 1 k-point, bands at 1 k-point): 48 s on 16 vCPUs (AMD EPYC).", "HSE06 single point with unfolded bands (112 atoms, 1 k-point, bands at 7 k-points): 25 min on 16 vCPUs (AMD EPYC).", "Together these used 8.6 vCPU-hours and 5 s of an H100.", "Of these, the runs added for a random alloy's supercell (methods run: r²SCAN, a learned potential, HSE06, r²SCAN+SOC) used 8.6 vCPU-hours and 3 s of an H100.", "A calculation may also rest on runs that weren't added for it.", "Its runs, timed or not, include those on its pure end members."]}}